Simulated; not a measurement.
{"formula": "CaScZrIr2", "space_group": "I-4m2", "property": "orbital make-up of the electronic states", "method": {"name": "r²SCAN, with Löwdin's projections of the states", "program": "our DFT code", "known_error": "In our tests on 61 crystals, our DFT code and VASP agreed within 0.05 eV on a centre and 1 point on a share nine times in ten, but another choice of orbitals often changes a share by 10 to 60% of itself, and typically moves a centre by 0.1 eV, or by 0.3 for an early metal's d and 0.7 for a metal's p."}, "notes": ["Our DFT code projects the states on free atoms' orbitals, made orthogonal by Löwdin's method, and our own script averages over energy, so counts and shares are approximate.", "A shell's centre is the mean energy of the middle 80% of its filled states, over all its element's atoms, and its marks are the means around their 10% and 90% points. Its count includes its share of the bonds, so a formally empty shell has one too.", "Energies are from the Fermi level, and states are counted down to −12 eV, or −17 for Sc 3d and Zr 4d. A shell may have gaps between its marks, so its centre is a mean and needn't be a level. Weight in a distant band can pull a mark far out, and the centre too.", "Densities of states are of both spins, and are converged to about 5%, except beside narrow peaks and in dips. Those at the Fermi level are averaged over about 0.1 eV, so beside a steep edge they take in its tail.", "The rest of the states lies in shells that aren't named, such as most elements' outer s, or in no orbital, as between the atoms. Most metals' empty p shells aren't projected on, so their neighbours' counts and shares take in part of that weight.", "The empty d shell of Ca is projected on for the shares, and not for the counts.", "The d shells of Ca and Sc are wide enough to take in part of the neighbours' states, so their weight in the filled states and at the Fermi level can be too high.", "These states are calculated without spin–orbit coupling, which would split Ir 5d."], "values": {"filled_shells": {"Sc 3d": {"electrons_per_atom": 1.8, "centre_eV": -2.15, "lower_mark_eV": -3.7, "upper_mark_eV": -0.5}, "Zr 4d": {"electrons_per_atom": 3.0, "centre_eV": -2.42, "lower_mark_eV": -3.9, "upper_mark_eV": -0.5}, "Ir 5d": {"electrons_per_atom": 8.2, "centre_eV": -2.77, "lower_mark_eV": -3.8, "upper_mark_eV": -1.6}}, "states_at_the_fermi_level_per_eV_per_atom": 0.49, "mean_states_per_eV_per_atom_in_ranges_from_the_fermi_level": {"−1.5 to 0 eV": 0.49, "−0.3 to 0 eV": 0.46, "0 to 0.3 eV": 0.62, "0 to 1.5 eV": 0.65}, "shares_at_the_fermi_level_percent": {"Zr 4d": 27, "Sc 3d": 18, "Ir 5d": 17, "Ca 3d": 9, "the rest": 28}, "states_at_the_fermi_level_per_eV_per_atom_of_its_element": {"Ca 3d": 0.23, "Sc 3d": 0.44, "Zr 4d": 0.67, "Ir 5d": 0.21}}, "structure": {"cell": {"a": 4.403, "c": 11.332}, "sites": [["Ca", "2a", 0, 0, 0], ["Sc", "2c", 0, 0.5, 0.25], ["Zr", "2d", 0, 0.5, 0.75], ["Ir", "4e", 0, 0, 0.3869]], "relaxed_in": "r²SCAN", "starting_structure": "a calculated one from the Alexandria database"}, "ground_state": {"method": "r²SCAN", "program": "our DFT code", "energy_above_hull_meV_per_atom": 56, "magnetic_order": "none"}, "notes_on_the_results": {"notes": ["Within 1.5 eV of the Fermi level the density of states, per eV and atom and averaged over about 0.1 eV, is highest (0.92) at +1.10 eV. Within 1.5 eV of the Fermi level it is lowest (0.35) at −0.40 eV."]}, "run_times": {"this_property": ["Our DFT code, r²SCAN single point with density of states, 2 runs (5 atoms, 9×9×9 k-mesh, 16×16×16 k-mesh for the density of states): 62 to 67 s each on 4 vCPUs (AMD EPYC).", "Of these, the runs added for the analysis of the shells (methods run: r²SCAN) used 4.5 vCPU-minutes.", "Of these, the runs added for the analysis of the Fermi level (methods run: r²SCAN) used 4.1 vCPU-minutes.", "A calculation may also rest on runs that weren't added for it."]}}